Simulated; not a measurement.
{"film": "amorphous In–Ga–Zn oxide (In:Ga:Zn = 2:1:1)", "defect": "one H in an oxygen vacancy", "method": "Plane-wave PAW DFT in VASP 6.6.1, with the potentials In_d, Ga_d_GW, Zn, O and H, at 450 eV, in a periodic amorphous cell of about 72 metal atoms, made self-consistent at the one k-point (¼, ¼, ¼). Each run begins with a rough one in PBEsol, which in a charged cell gives a BRMIX warning, as it starts from neutral atoms. Every run is a single point at a structure that r²SCAN relaxed in our DFT code, in a cell that a learned potential had quenched. A defect's structure is a minimum from a search about one site. It needn't be the lowest there, nor its charge the stable one. The cell has one defect for about 100 O, and a uniform background cancels any charge. Its O are matched to the perfect film's by the least movement, which also names any vacant site, and a distance from the defect is from the nearest of that site and its H. r²SCAN and LAK are meta-GGAs, and HSE06 is a screened hybrid. A shift is a core electron's binding energy, as XPS sees it, less its element's mean in the perfect cell. An initial-state shift has no hole, and is that of the depth of r²SCAN's 1s level, for the metals too. A shift with the hole comes from the cost in total energy of taking an electron from one atom's O 1s, In 3d, Ga 2p or Zn 2p shell and out of the cell, while the valence electrons relax, without spin, and the atoms and the other core electrons are held. That cost less the 1s level's depth is set against its mean over eight O, or two atoms of that metal, drawn at random from the perfect cell, and the difference is added to the initial-state shift. A defect's cell is aligned with the perfect one on the levels of the half of the atoms that lie furthest from the defect. The atoms described are any hydroxyl's O, the nearest metal to any H on metal and, where electrons are trapped, the nearby metal or pair of metals whose spheres gain most s electrons in r²SCAN. Beside an H, those must also match the metals that hold the electrons in our DFT code. If that leaves no O or no metal, the most changed one is added, which is that within 4 Å whose 1s level the defect moves most, up or down. In, Ga and Zn count as bonded to O within 2.65, 2.35 and 2.5 Å, and to H within 2.45, 2.2 and 2.25, and H to O within 1.3.", "film's_making": "The film is modelled by 8 cubic, periodic and stoichiometric cells of 171 atoms, with no surface and no hydrogen of their own. A learned potential cooled each from a melt, at 10 K/ps from 1,900 to 700 K, at no pressure. r²SCAN relaxed the cells to zero pressure, though a cube keeps a shear stress of about 1 GPa, and aged them: it put a vacancy (neutral, and +2) or a proton at each O, or a hydride beside each metal atom, relaxed, undid that and relaxed again, and kept any form that was over 0.04 eV lower with no O–O or metal–metal bond. A wider search can still find lower ones. A sputtered or ALD film isn't made so, and its structure may differ.", "known_errors": "An initial-state shift can have the wrong sign beside a defect: in our first 450 or so defects, r²SCAN's hole added 0.4 to 1.0 eV at a hydroxyl, and took 0.3 to 1.0 eV from a metal with trapped electrons, 0.2 ± 0.1 from a hydride's metal and 0.1 ± 0.2 from an O beside a vacancy. Beside a charged defect that was alone, with no free carriers, the shifts would be roughly 0.2 eV higher for each positive charge and lower for each negative one, which can be 100% of them, and that isn't added. The few drawn atoms leave the zero of the shifts with a hole unsure by about 0.04 eV, or 8% of a shift of 0.5 eV. In five defects' cells, a cutoff of 600 eV or four k-points moved r²SCAN's shifts by at most 0.01 eV, or 2% of their mean size. Between gases, such shifts were within about 5% of those of PySCF with all electrons, though each metal had only two or three gases. No larger cell was tried, and no second code has repeated a film.", "lab_check": "Against hydroxyls' measured O 1s shifts in eight crystalline hydroxides and oxyhydroxides, r²SCAN's were 14% (0.16 eV) off on average, mostly too small, which passes our bar of 25%. LAK's and HSE06's were 12% off. In amorphous InGaZnO₄, ZnGa₂O₄ and ZnAl₂O₄, seven separations of O 1s from a metal's line, less the same in that metal's own oxide, were 92% (0.23 eV) off in r²SCAN, which misses that bar, though the sources themselves scatter by 0.1 to 0.3 eV. The shifts of metal–metal bonds in GaSe and InSe had the right sign and were 33% too small, but are too few for a test. No shift at a vacancy or a hydride was checked.", "series": "XPS shifts: single H atoms in oxygen vacancies in amorphous In–Ga–Zn oxide (In:Ga:Zn = 2:1:1)", "cell": {"name": "cell 3, site 140, from a later search", "atoms_with_no_defect": "In36 Ga18 Zn18 O99", "side_Å": 13.0, "film's_density_g/cm³": 6.1}, "charge": "−1", "hydrogen_is": "H on metal", "metals_about_the_vacant_site_in_the_perfect_film": "GaZn2", "atoms_within_4_Å_of_the_defect_or_described_below,_by_their_numbers_in_this_cell,_xyz_in_Å": "the vacant site: -1.02 -0.06 -1.52; H 170: 0.00 0.00 0.00; Zn 67: -0.34 1.42 -1.61; Ga 38: -1.67 -0.12 -3.03; Zn 60: -1.06 -1.17 0.86; In 21: 0.41 1.14 1.56; Zn 57: 1.47 -0.95 -1.11; O 155: 0.37 -2.37 -0.01; O 143: 1.60 0.95 -1.63; O 109: -1.62 0.49 1.94; O 152: -0.37 2.62 0.09; O 133: 1.38 -0.71 2.31; O 129: -3.40 -1.17 -2.74; O 132: -1.03 -1.61 -4.14; O 79: -2.50 -2.22 0.24; O 142: 2.94 -1.19 0.27; O 151: 2.34 1.80 1.19; O 99: -2.44 1.13 -4.25; Zn 55: -3.93 -1.60 -0.84; O 108: -0.70 3.14 -2.62; Ga 43: 3.28 0.23 1.38; In 5: 1.82 -2.74 1.55; Zn 54: -2.51 -2.83 -3.51; Ga 39: -2.27 2.86 -3.50; Ga 45: -0.50 -3.78 -0.79; O 167: -3.29 2.44 0.32; O 131: 1.99 -2.30 -2.49; Zn 56: 2.75 2.76 -0.37; O 107: -1.81 -3.89 -2.11; In 28: -1.75 3.18 1.65", "about_this_form": ["In r²SCAN this form's highest filled level lies over the conduction edge or within 0.3 eV of it, so in a larger cell the band may take its electrons.", "Its H is bonded as at charge +1, and metals nearby trap the two further electrons. Except in Ga-rich films with no In, such forms nearly always lie over their site's form at +1 in HSE06, even with the Fermi level at the conduction edge."], "atoms": [{"line": "O 1s of atom 109", "is": "the most changed O within 4 Å", "neighbours_(and_how_many_O_each_metal_has)": "Zn at 2.05 Å (4 O), In at 2.16 Å (5 O), In at 2.16 Å (5 O), In at 2.38 Å (6 O)", "from_the_defect_Å": 2.57, "in_the_perfect_film": "Zn at 1.95 Å (4 O), In at 2.09 Å (5 O), In at 2.16 Å (4 O)", "moved_from_there_Å": 0.35, "initial-state_shift_in_r²SCAN_eV": -0.22, "of_which_the_change_from_the_perfect_film_eV": -0.35, "shift_with_the_hole_eV": {"r²SCAN": -0.41, "LAK": -0.43, "HSE06": -0.45}}, {"line": "Zn 2p of atom 60", "is": "the nearest metal to an H on metal", "neighbours": "O at 1.88, 2.05, 2.07 and 2.41 Å; H at 1.80 Å; nearest metal In at 2.83 Å", "from_the_defect_Å": 1.8, "in_the_perfect_film": "O at 1.88, 1.95, 1.98 and 2.06 Å; nearest metal Zn at 3.06 Å", "moved_from_there_Å": 0.68, "initial-state_shift_in_r²SCAN_eV": 0.07, "of_which_the_change_from_the_perfect_film_eV": 0.37, "shift_with_the_hole_eV": {"r²SCAN": -0.14, "LAK": -0.16, "HSE06": -0.17}}, {"line": "Ga 2p of atom 38", "is": "a metal with a share of the trapped electrons", "neighbours": "O at 1.91, 1.96 and 2.05 Å; nearest metal Zn at 2.49 Å", "from_the_defect_Å": 1.65, "in_the_perfect_film": "O at 1.81, 1.83, 1.88 and 1.94 Å; nearest metal Zn at 2.76 Å", "moved_from_there_Å": 0.26, "s_electrons_gained_in_r²SCAN": 0.17, "initial-state_shift_in_r²SCAN_eV": 0.04, "of_which_the_change_from_the_perfect_film_eV": -0.19, "shift_with_the_hole_eV": {"r²SCAN": -0.39, "LAK": -0.4, "HSE06": -0.43}}], "other_atoms_within_4_Å": {"columns": "the atom (and its neighbours), its distance from the defect in Å, its initial-state shift in r²SCAN, and the change in that from the perfect film, in eV", "rows": ["Zn 67 (3 O and 1 H, was 4 O) 1.64 0.12 0.58", "In 21 (5 O and 1 H, was 5 O) 1.98 -0.32 -0.26", "Zn 57 (4 O and 1 H, was 4 O) 2.07 0.03 0.03", "O 155 (InGaZn2) 2.40 0.21 -0.23", "O 143 (GaZn3) 2.47 -0.32 -0.20", "O 152 (In3Zn) 2.65 -0.43 -0.18", "O 133 (In2GaZn) 2.78 -0.42 -0.22", "O 129 (Ga2Zn2) 2.90 0.73 -0.23", "O 132 (InGaZn2) 3.04 0.23 -0.12", "O 79 (InZn2) 3.15 -0.67 0.13", "O 142 (In2GaZn) 3.18 -0.07 0.01", "O 151 (InGaZn) 3.18 -0.23 -0.08", "O 99 (InGa2) 3.31 -0.01 -0.25", "Zn 55 (4 O) 3.36 -0.41 -0.05", "O 108 (InGaZn) 3.40 -0.38 -0.11", "Ga 43 (5 O) 3.56 -0.37 0.03", "In 5 (6 O) 3.64 -0.02 -0.11", "Zn 54 (4 O) 3.72 0.00 -0.16", "Ga 39 (4 O) 3.74 -0.25 -0.01", "Ga 45 (4 O) 3.82 -0.27 -0.11", "O 167 (In2Ga) 3.85 -0.18 -0.15", "O 131 (In2Zn2) 3.87 0.03 0.01", "Zn 56 (5 O) 3.92 -0.01 -0.03", "O 107 (InGaZn) 3.95 -0.14 -0.02", "In 28 (5 O) 3.99 -0.04 -0.11"]}, "initial-state_shifts_in_r²SCAN_of_the_cell's_98_O": {"mean_change_from_the_perfect_film_of_the_15_within_4_Å_eV": -0.13, "greatest_eV": {"here": 0.74, "at_the_same_sites_in_the_perfect_film": 0.96}, "number_over_+0.8_eV": {"here": 0, "at_the_same_sites_in_the_perfect_film": 1}}, "rough_addition_to_the_shifts_beside_the_defect_if_it_were_alone,_with_no_background_or_free_carriers,_as_a_point_charge_in_the_film's_calculated_static_permittivity_eV": -0.19, "mean_seconds_for_one_hole_on_16_vCPUs,_with_the_last_two_starting_from_r²SCAN's_orbitals": {"the start in PBEsol": 293, "r²SCAN": 482, "LAK": 569, "HSE06": 2919}, "run_times": ["r²SCAN ground state, with core levels and field gradients, in VASP, 2 runs (171 atoms): 623 to 777 s each on 16 vCPUs (AMD EPYC, Intel Xeon).", "single points with a core hole in r²SCAN, then LAK, then HSE06, in VASP, 3 runs (171 atoms): 3,089 to 5,035 s each on 16 vCPUs (AMD EPYC, Intel Xeon).", "LAK ground state, with core levels and field gradients, in VASP (171 atoms): 860 s on 16 vCPUs (AMD EPYC).", "HSE06 ground state, with core levels and field gradients, in VASP (171 atoms): 3,956 s on 16 vCPUs (AMD EPYC)."]}